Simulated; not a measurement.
{"formula": "La8CuAu2", "space_group": "C2/m", "property": "Bader charges", "method": {"name": "r²SCAN, with Bader's analysis of the density", "program": "our DFT code", "known_error": "In our tests on over 100 crystals, our DFT code's and VASP's mean charges of an element differed by 0.01 e in the median, and by about 0.3 e at most, in perchlorates, where our DFT code's match a calculation with all the electrons."}, "notes": ["Sites are numbered by element in the order of the structure's list, and are given only where an element's atoms differ by 0.05 e or more.", "A Bader charge is not an oxidation state: in a salt it's usually smaller, and in an alloy it also counts how the atoms share the space.", "Our own script averages the atoms' charges, and gives any maximum of the density on a bond between two like atoms of a non-metal or metalloid to those atoms.", "Electrons between the atoms, as in an electride, count as an atom's unless the density has a maximum there.", "The values leave out spin–orbit coupling."], "values": {"mean_charges_e": {"La": 0.73, "Cu": -1.67, "Au": -2.08}, "charges_of_unlike_sites_e": {"La1": 0.5, "La2": 1.05, "La3": 0.64, "La4": 0.73}, "mean_basin_volumes_Å3": {"La": 29.4, "Cu": 30.1, "Au": 35.6}}, "structure": {"cell": {"a": 19.172, "b": 5.242, "c": 7.075, "beta": 108.98}, "sites": [["La", "4i", 0.0867, 0, 0.4656], ["La", "4i", 0.1691, 0, 0.0064], ["La", "4i", 0.2994, 0, 0.6595], ["La", "4i", 0.4796, 0, 0.211], ["Cu", "2a", 0, 0, 0], ["Au", "4i", 0.3289, 0, 0.2593]], "relaxed_in": "r²SCAN", "starting_structure": "a calculated one from the Alexandria database"}, "ground_state": {"method": "r²SCAN", "program": "our DFT code", "energy_above_hull_meV_per_atom": 15, "magnetic_order": "none"}, "run_times": {"this_property": ["Our DFT code, r²SCAN single point with Bader charges (11 atoms, 288 k-points): 22 s on 16 vCPUs (AMD EPYC)."]}}